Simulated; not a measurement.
{"title": "Selective deposition: binding and first reactions of MoO₂Cl₂ [dichlorodioxomolybdenum] on bare β-Mo₂N(001)", "notation": "A star marks what is bound to the surface.", "series": [{"series": "Selective deposition: MoO₂Cl₂ [dichlorodioxomolybdenum] on each surface", "what_changes": "the surface"}, {"series": "Selective deposition: each precursor on bare β-Mo₂N(001)", "what_changes": "the precursor"}], "method": {"slab": "The slab was cut from the bulk crystal, with 4 atomic layers. The lowest 2 are held at the bulk's places. The best arrangements from annealing with the learned potential PET-MAD-S were at most 0.01 eV lower in DFT. For this record DFT relaxed all but the 48 held atoms of the slab's 96 (Mo₆₄N₃₂), in a periodic cell of 12.01 by 12.01 Å at 90° (1.44 nm²) that is 25 Å high.", "dft": "Plane-wave PAW DFT, with a cutoff of 540 eV (around which the plane waves fade out), a 3×3 mesh of k-points centred on Γ, Gaussian smearing of 0.2 eV and a dipole correction. Each gas is one molecule in a box, at the same cutoff. Structures were converged on r²SCAN+rVV10's own forces, to 0.03 eV/Å unless a doubt says otherwise, by our optimiser, in which a learned potential only chooses the next point. Each energy is then a single point with a search for lower electronic states, magnetic ones included. The values in optB88-vdW, rev-vdW-DF2 and RPBE are such single points on r²SCAN+rVV10's structures, and not those methods' own minima or saddles. RPBE has no dispersion term, so can put a state that dispersion binds, as it does a large adsorbed molecule, far too high.", "search_for_poses": "Poses of the whole molecule were proposed by the learned potential PET-MAD-S 1.6.0 and another learned potential, from 208 starts and by brief heating. DFT relaxed 5 of the lowest. The bound state is the lowest that stayed whole, of those and of the reactions' own starts, and a lower one may exist.", "search_for_reactions": "The sorts of reaction were chosen by rule, from the molecule's groups and the face's sites. Each was searched with the potential PET-MAD (PET-MAD-S 1.6, learned from r²SCAN without spin), with D3(BJ) added, from many docked starts at a few sites of each kind and from the lowest poses, by climbing from half-made bonds and by driving them. DFT followed the likeliest paths of the likeliest sorts, going by their tops and by how firmly their products are held. A product is its own path's, and a lower one may lie at another site. A saddle has a negative curvature in DFT, and was followed down on both sides. No barrier was searched for between the gas, the bound state and a path's own start. A lower path, or another reaction altogether, may exist.", "warnings": "The optimiser's points go through the program's interface for dynamics, which can warn of a trajectory's energy whenever the search jumps to an unrelated structure. A real change of electronic state at a given structure shows against its single point, and is then listed as a doubt.", "states": "All of these are r²SCAN+rVV10's, unless a key names another method. An atom's number is its place in the cell, and a bonded neighbour is any atom within about 1.3 times the sum of the covalent radii, which at a saddle can be a mere contact. Energies count from the surface before the step, with any arriving gas far away. An imaginary wavenumber is from DFT's curvature along a direction that the optimiser's model gave, so its size is a lower limit. Atoms' moments are Hirshfeld's. Where a molecule has no bound empty level, its LUMO is a state of its box. A d band's centre is taken from 10 eV below the Fermi level to 5 eV above. The dipole is the whole cell's, and is positive where its positive end is on top. Lists of vibrations hold the other atoms still, and so can give a smaller imaginary one. Positions are those of the molecule and the atoms that hold it, with the vacuum along +z."}, "known_errors": ["This method's transition states missed our check against measurements: r²SCAN+rVV10 put 18 of 19, mostly of small molecules on silicon and metals, lower against the gas than experiments do, and was off by 0.38 eV on average (76% of their mean size, or 3.7 decades in a rate at 250 °C), and rev-vdW-DF2 by 0.30 eV (59%). A second check judged r²SCAN+rVV10's mean errors by pass marks that we fixed beforehand. Its measurements are mostly of small molecules, and its desorptions mostly of weakly bound ones, near 200 K. The 55 free-energy barriers to desorption from metals were 22% off, mostly too high, which passes, but is no better than guessing one value for all (rev-vdW-DF2 was 30% off, mostly too low, and misses). Without Au and Ag r²SCAN+rVV10's error is 32%, which would miss. The 31 on bare oxides and graphite were 18% off, which passes (rev-vdW-DF2 was 29% off, and misses). The 20 prefactors of desorption were 1.5 decades off, mostly too high, which only just passes, but is no better than guessing one value for all. The 16 free-energy barriers to a first reaction on metals were 26% off, mostly too low, which misses (rev-vdW-DF2 was 26% off, mostly too low, and misses). The 14 free-energy barriers to a layer's decomposition on metals were 51% off, mostly too high, which misses, and is no better than guessing one value for all (rev-vdW-DF2 was 50% off, and misses). The worst was four times too high, in a perfect layer that left its fragments no free site, and 3 more layers gave no value. The 10 chances that a precursor reacts at a collision were 4.2 decades off, too high in 8, which misses, and is no better than guessing one value for all (rev-vdW-DF2 was 4.0 decades off, too high in 8, and misses). About half of those references are our estimates from the dose that saturates a face, whereas the calculation is for its best site. The 12 chances that H₂ or CH₄ reacts at a collision with a metal were 1.6 decades off, too high in 12, which passes (rev-vdW-DF2 was 1.0 decades off, too high in 10, and passes). The 43 full layers' densities were 27% off, which misses. On metals the outcome was right for 42 of 43 molecules that react on heating, and 18 of 27 that leave whole, which misses. Another 5 of its slowest cases hadn't ended. No rate was checked for a precursor of Mo, Ru or Hf, on a native oxide, or for any precursor on a layer.", "In r²SCAN+rVV10, 39 bound states moved by 0.02 eV on average (1% of the binding), and by 0.2 eV at most. The tops of 34 fastest reactions moved by 0.11 eV (11% of the barrier): four were lower by 0.1 to 0.5 eV, and three were higher, the worst by 0.8 and 1.2 eV. Once a slower reaction's top fell by 0.5 eV, which made it the fastest. Both searches share their potentials and their rules for sites, so they can miss the same path.", "Outside the rates, energies are electronic ones, extrapolated to no smearing, with no zero-point, thermal or entropy terms and no spin–orbit coupling. They hold for this slab and coverage, and the slab's size wasn't varied for this case.", "The face is one ideal slab, without steps, defects or impurities other than any that its description names, and it carries one such molecule in each cell.", "These are calculated steps on ideal slabs, and no forecast of whether or where a film grows, even where the methods agree. A rule that we built on such steps called 22 of 50 published cases of selective deposition rightly (44%), where always saying “no selectivity” gets 25.", "The Mo₂N(001) slab isn't in its lowest form. The values here count from the slab as it was prepared, unless they say otherwise."], "doubts": ["Some of these results are doubtful; see the notes after them."], "binding": {"value": {"quantity": "adsorption energy, which is negative where it binds. With its sign turned it's the barrier to desorption, if none lies in the way of adsorption", "eV": {"r²SCAN+rVV10": -5.79, "optB88-vdW": -5.15, "rev-vdW-DF2": -5.14, "RPBE": -3.26}, "agreement": "The slab's 3 methods with dispersion agree on the sign, and span 0.65 eV, or 11% of r²SCAN+rVV10's value. RPBE, without dispersion, has the same sign as r²SCAN+rVV10."}, "relaxed_poses_above_the_lowest_in_r²SCAN+rVV10_eV": "0.00, 0.00, 0.52, 0.67, 0.92. These are the relaxations' own energies, before any search for a lower magnetic state.", "held_by": "2 bonds between its O and the face's Mo and 2 bonds between its Cl and the face's Mo", "shortest_distances_Å": {"its O to the face's Mo": 1.97, "its Cl to the face's Mo": 2.47}, "its_most_stretched_bond": "Mo–Cl, by 12%", "states": {"the surface alone": {"bonded_neighbours_Å": {"Mo90": "N61 1.99, N85 2.14, N86 2.14"}, "bader_charges_e": {"Mo90": 0.94}, "moments_muB": {"cell": 0.0, "Mo90": -0.01}, "work_function_eV": 3.79, "d_band_centres_from_the_fermi_level_eV": {"Mo90": -0.63}, "cell's_moment_by_method_muB": {"r²SCAN+rVV10": 0.0, "rev-vdW-DF2": 0.0, "optB88-vdW": 0.0, "RPBE": 0.0}, "dipole_e_Å": 0.29}, "the free molecule": {"bonded_neighbours_Å": {"Mo97": "O99 1.68, O98 1.68, Cl101 2.25, Cl100 2.25", "O99": "Mo97 1.68"}, "bader_charges_e": {"Mo97": 2.46, "O99": -0.75}, "homo_lumo_gap_eV": {"r²SCAN+rVV10": 4.18}}, "the bound molecule": {"bonded_neighbours_Å": {"Mo90": "O99 1.97, N61 2.13, N86 2.17, N85 2.20", "Mo97": "O98 1.82, O99 1.84, Cl101 2.52, Cl100 2.52", "O99": "Mo97 1.84, Mo90 1.97"}, "bader_charges_e": {"Mo90": 1.22, "Mo97": 1.54, "O99": -0.99, "sum over the atoms from the gas": -1.68}, "moments_muB": {"cell": -0.01, "Mo90": 0.01, "Mo97": 0.0, "O99": 0.0}, "work_function_eV": 4.31, "dipole_e_Å": -0.14}}, "vibrations": {"method": "r²SCAN+rVV10, harmonic, with imaginary wavenumbers written as negative", "moving_atoms": "Cl2MoO2", "zero_point_energy_less_the_reactants_eV": 0.03, "wavenumbers_per_cm": [720, 692, 473, 419, 334, 295, 267, 253, 217, 200, 180, 163, 131, 108, 100]}, "positions_Å": "N61 7.51 1.50 10.03; Mo73 4.51 1.55 12.07; Mo74 7.52 4.50 12.09; N85 6.02 -0.08 12.23; N86 9.10 3.01 12.25; Mo90 7.46 1.58 12.16; Mo91 4.63 4.52 12.12; Mo97 5.97 2.84 14.02; O98 4.59 1.64 14.05; O99 7.36 1.64 14.13; Cl100 7.66 4.63 14.55; Cl101 4.33 4.66 14.57"}, "notes_on_the_binding": ["In optB88-vdW the atoms' moments differ much from r²SCAN+rVV10's in the surface alone and the bound molecule.", "In rev-vdW-DF2 the atoms' moments differ much from r²SCAN+rVV10's in the surface alone and the bound molecule.", "In RPBE the atoms' moments differ much from r²SCAN+rVV10's in the surface alone and the bound molecule."], "reactions": [{"sort": "scission of its Mo–Cl bond", "equation": "MoO₂Cl₂ → MoO₂Cl* + Cl*", "reacting_bonds": {"where_the_path's_search_began": "over one Mo atom", "bonds_to_break": ["Mo97–Cl101"], "pairs_that_the_search_drew_together": ["Mo97–Mo74", "Cl101–Mo74"]}, "outcome": "One saddle was found on the path.", "doubts": ["Some of these results are doubtful; see the notes after them."], "values": [{"quantity": "barrier, from the bound molecule to the highest saddle", "eV": {"r²SCAN+rVV10": 0.38, "optB88-vdW": 0.37, "rev-vdW-DF2": 0.39, "RPBE": 0.39}, "agreement": "The slab's 3 methods with dispersion span 0.02 eV, or 5% of r²SCAN+rVV10's value."}, {"quantity": "energy of the highest saddle, from the reactants apart", "eV": {"r²SCAN+rVV10": -5.41, "optB88-vdW": -4.78, "rev-vdW-DF2": -4.75, "RPBE": -2.88}, "agreement": "The slab's 3 methods with dispersion agree on the sign, and span 0.66 eV, or 12% of r²SCAN+rVV10's value. RPBE, without dispersion, has the same sign as r²SCAN+rVV10."}, {"quantity": "reaction energy with all the products on the surface, from the reactants apart", "eV": {"r²SCAN+rVV10": -5.44, "optB88-vdW": -4.82, "rev-vdW-DF2": -4.8, "RPBE": -2.92}, "agreement": "The slab's 3 methods with dispersion agree on the sign, and span 0.64 eV, or 12% of r²SCAN+rVV10's value. RPBE, without dispersion, has the same sign as r²SCAN+rVV10."}], "notes": ["In the potential, 4 of the 29 paths that were found reached the product with no saddle.", "In optB88-vdW the atoms' moments differ much from r²SCAN+rVV10's in the surface before the step, the path's start, the saddle and the path's end.", "In rev-vdW-DF2 the atoms' moments differ much from r²SCAN+rVV10's in the surface before the step, the path's start, the saddle and the path's end.", "In RPBE the atoms' moments differ much from r²SCAN+rVV10's in the surface before the step, the path's start, the saddle and the path's end."], "states": [{"state": "the path's start", "is": "a minimum", "energy_eV": -5.79, "lengths_Å": {"Mo97–Cl101": 2.52, "Mo97–Mo74": 2.99, "Cl101–Mo74": 2.47}, "bonded_neighbours_Å": {"Mo74": "N87 2.19, N86 2.20, Cl101 2.47, Mo66 2.79, Mo71 2.81", "Mo97": "O98 1.82, O99 1.84, Cl100 2.52, Cl101 2.52", "Cl101": "Mo74 2.47, Mo97 2.52"}, "bader_charges_e": {"Mo74": 0.82, "Mo97": 1.54, "Cl101": -0.62, "sum over the atoms from the gas": -1.68}, "moments_muB": {"cell": 0.01, "Mo74": -0.03, "Mo97": 0.0, "Cl101": 0.0}, "work_function_eV": 4.31, "dipole_e_Å": -0.14, "other_bonds_since_the_reactants": "Mo73–O98, Mo90–Cl100 and Mo91–O99 formed"}, {"state": "the saddle", "is": "a saddle", "energy_eV": -5.41, "lengths_Å": {"Mo97–Cl101": 3.31, "Mo97–Mo74": 3.06, "Cl101–Mo74": 2.47}, "imaginary_wavenumber_per_cm": 89, "bonded_neighbours_Å": {"Mo74": "N87 2.14, N86 2.24, Cl101 2.47, Mo71 2.74, Mo66 2.76, Mo97 3.06", "Mo97": "O98 1.80, O99 1.83, Cl100 2.43, Mo74 3.06", "Cl101": "Mo74 2.47, Mo92 2.88"}, "bader_charges_e": {"Mo74": 0.82, "Mo97": 1.47, "Cl101": -0.65, "sum over the atoms from the gas": -1.76}, "moments_muB": {"cell": 3.36, "Mo74": -0.03, "Mo97": 0.0, "Cl101": 0.0}, "work_function_eV": 4.26, "dipole_e_Å": -0.1, "other_bonds_since_the_reactants": "Mo73–O98, Mo90–Cl100, Mo91–O99 and Mo92–Cl101 formed"}, {"state": "the path's end", "is": "a minimum", "energy_eV": -5.44, "lengths_Å": {"Mo97–Cl101": 3.78, "Mo97–Mo74": 3.13, "Cl101–Mo74": 2.56}, "bonded_neighbours_Å": {"Mo74": "N87 2.14, N86 2.24, Cl101 2.56, Mo71 2.73, Mo66 2.79, Mo97 3.13", "Mo97": "O98 1.79, O99 1.82, Cl100 2.41, Mo74 3.13", "Cl101": "Mo74 2.56, Mo92 2.58"}, "bader_charges_e": {"Mo74": 0.79, "Mo97": 1.45, "Cl101": -0.65, "sum over the atoms from the gas": -1.78}, "moments_muB": {"cell": 3.32, "Mo74": -0.04, "Mo97": 0.0, "Cl101": 0.0}, "work_function_eV": 4.21, "dipole_e_Å": -0.06, "other_bonds_since_the_reactants": "Mo73–O98, Mo90–Cl100, Mo91–O99 and Mo92–Cl101 formed"}], "vibrations_at_its_top": {"method": "r²SCAN+rVV10, harmonic, with imaginary wavenumbers written as negative", "moving_atoms": "Cl2MoO2", "zero_point_energy_less_the_reactants_eV": 0.02, "wavenumbers_per_cm": [747, 717, 456, 414, 333, 305, 246, 239, 204, 193, 122, 113, 107, 95, -81]}, "positions_Å": {"the saddle": "Mo66 6.00 2.99 10.28; Mo71 9.04 6.03 10.28; Mo73 4.57 1.49 12.08; Mo74 7.49 4.56 11.99; N86 9.13 3.07 12.29; N87 5.96 6.06 12.03; Mo90 7.57 1.69 12.14; Mo91 4.49 4.38 12.15; Mo92 7.62 7.52 12.09; Mo97 5.83 2.99 14.02; O98 4.67 1.62 14.08; O99 4.73 4.45 14.14; Cl100 7.78 1.69 14.66; Cl101 7.88 5.59 14.21", "the path's end": "Mo66 6.00 3.00 10.28; Mo71 9.04 6.03 10.28; Mo73 4.56 1.47 12.06; Mo74 7.50 4.58 12.01; N86 9.13 3.08 12.31; N87 5.96 6.06 12.03; Mo90 7.57 1.70 12.14; Mo91 4.50 4.37 12.16; Mo92 7.64 7.53 12.10; Mo97 5.79 2.91 14.03; O98 4.61 1.56 14.07; O99 4.77 4.42 14.15; Cl100 7.77 1.70 14.67; Cl101 8.03 5.95 14.10"}, "notes_on_the_results": {"doubts": ["The program warned of the electronic state or energy of the path's start (changed order).", "The program warned of the electronic state or energy of the saddle (unconfirmed state).", "The program warned of the electronic state or energy of the path's end (unconfirmed state)."]}}], "other_sorts_that_were_searched": [{"sort": "scission of its Mo–O bond", "equation": "MoO₂Cl₂ → MoOCl₂* + O*", "outcome": "The potential ranked it behind those above, so DFT didn't follow it."}], "rates": {"about": "Rates are by transition-state theory, from each named method's energies on r²SCAN+rVV10's structures, with a value for each temperature. The spread is the range of the methods' logarithms. rev-vdW-DF2 and optB88-vdW are close kin, so their agreement shows little. Gases are ideal, with their translation, rigid rotation, symmetry number and spin. Calculated vibrations are r²SCAN+rVV10's harmonic ones, of the whole molecule and of the surface's light atoms that it engages. A small imaginary one counts as real, and any under 50 cm⁻¹ is raised to that. Every site is taken to cover 0.2 nm², to match the calculated one, to ignore its neighbours and to trap each molecule that strikes it while it's empty. Desorption follows from that by detailed balance. “At once” marks a constant over kT/h, about 10¹³ s⁻¹, where this theory fails and no spread is given. A reaction's rate is how fast an unreacted site is converted for good, if that were its only reaction. A product can fall back until its by-product leaves, or until a further step uses it up, which is assumed to take a second. Only the time that a site spends unreacted is counted, so a rate can exceed that step's. The rate includes the wait for a molecule, so it can't exceed the collisions, and methods that all reach that limit may still differ on the barrier. Tunnelling, other conformers and a weakly bound molecule's free gliding are left out, so the spread isn't the whole error. These are single steps on an ideal face, and not rates of growth.", "celsius": [150, 250, 350, 450], "gas_pressure_Pa": 10, "log10_collisions_with_a_site_per_second": [4.3, 4.2, 4.2, 4.1], "the_whole_molecule": {"vibrations": "calculated", "entropy_of_adsorption_J_per_mol_K_at_250_C_and_1_bar": -217, "desorption": {"log10_prefactor_per_second_at_250_C": 19.3, "arrhenius_activation_energy_eV_at_250_C": {"r²SCAN+rVV10": 5.69, "rev-vdW-DF2": 5.05, "optB88-vdW": 5.06}, "log10_rate_constant_per_second": {"r²SCAN+rVV10": [-48.5, -35.5, -26.8, -20.4], "rev-vdW-DF2": [-40.8, -29.3, -21.5, -15.9], "optB88-vdW": [-40.9, -29.4, -21.6, -16.0], "spread": [7.7, 6.2, 5.3, 4.5]}}, "log10_share_of_sites_taken_if_it_did_not_react": {"r²SCAN+rVV10": [0.0, 0.0, 0.0, 0.0], "rev-vdW-DF2": [0.0, 0.0, 0.0, 0.0], "optB88-vdW": [0.0, 0.0, 0.0, 0.0], "spread": [0.0, 0.0, 0.0, 0.0]}}, "reactions": [{"equation": "MoO₂Cl₂ → MoO₂Cl* + Cl*", "note": "By r²SCAN+rVV10 at 150 °C its product mostly falls back, so its rate rests on the assumed further step, and would be higher if that is quicker, as when its parts move apart on the metal or one of them desorbs.", "vibrations": "calculated", "over_its_transition_state_from_the_bound_molecule": {"log10_prefactor_per_second_at_250_C": 13.0, "arrhenius_activation_energy_eV_at_250_C": {"r²SCAN+rVV10": 0.38, "rev-vdW-DF2": 0.39, "optB88-vdW": 0.37}, "log10_rate_constant_per_second": {"r²SCAN+rVV10": [8.5, 9.4, 9.9, 10.4], "rev-vdW-DF2": [8.4, 9.3, 9.9, 10.3], "optB88-vdW": [8.6, 9.5, 10.0, 10.4], "spread": [0.2, 0.2, 0.1, 0.1]}}, "log10_reverse_rate_constant_per_second": {"r²SCAN+rVV10": [11.9, 12.0, 12.0, 12.1], "rev-vdW-DF2": [11.8, 11.9, 12.0, 12.0], "optB88-vdW": [11.8, 11.9, 12.0, 12.0], "spread": [0.1, 0.1, 0.0, 0.1]}, "log10_rate_of_first_reaching_its_product_per_site_per_second": {"r²SCAN+rVV10": [4.3, 4.2, 4.2, 4.1], "rev-vdW-DF2": [4.3, 4.2, 4.2, 4.1], "optB88-vdW": [4.3, 4.2, 4.2, 4.1], "spread": [0.0, 0.0, 0.0, 0.0]}, "log10_rate_per_site_per_second": {"r²SCAN+rVV10": [-3.4, -2.6, -2.1, -1.7], "rev-vdW-DF2": [-3.4, -2.6, -2.1, -1.7], "optB88-vdW": [-3.2, -2.5, -2.0, -1.6], "spread": [0.2, 0.1, 0.1, 0.1]}}]}, "notes_on_the_results": {"doubts": ["In r²SCAN+rVV10 this slab is slightly lower with weak magnetic moments, which may be an artefact of the functional."]}, "run_times": ["placing of the adsorbate's starts, by geometry alone: 3 s on 4 vCPUs (Intel Xeon).", "relaxations with a learned potential, and not DFT, 2 runs (101 atoms): 1 to 26 s each on one shared H100.", "anneals by molecular dynamics, and relaxations with a learned potential, and not DFT, 2 runs (101 atoms): 33 to 69 s each on one shared H100.", "search for poses with the learned potential PET-MAD-S 1.6.0 and D3 (101 atoms): 872 s on 16 vCPUs (Intel Xeon).", "r²SCAN+rVV10 relaxation, with the learned potential PET-MAD choosing the steps, 6 runs (96 to 101 atoms): 725 to 5,718 s each on 16 vCPUs (AMD EPYC, Intel Xeon).", "r²SCAN+rVV10 single point, with a search for lower electronic states, 3 runs (96 to 101 atoms): 4,956 to 8,201 s each on 16 vCPUs (AMD EPYC).", "r²SCAN+rVV10 relaxation of a molecule in the DFT code, with the learned potential PET-MAD choosing the steps (5 atoms): 22 s on 8 vCPUs (AMD EPYC).", "r²SCAN+rVV10 single point of a molecule in the DFT code, with a search for lower electronic states (5 atoms): 33 s on 8 vCPUs (AMD EPYC).", "a run of the DFT code that needed more memory, 2 runs (101 atoms): 1,828 to 4,147 s each on 16 vCPUs (AMD EPYC).", "r²SCAN+rVV10 single point, with a search for lower electronic states, 6 runs (101 atoms): 1,381 to 12,015 s each on 32 vCPUs (AMD EPYC, Intel Xeon).", "r²SCAN+rVV10 relaxation, with the learned potential PET-MAD choosing the steps (101 atoms): 1,610 s on 32 vCPUs (AMD EPYC).", "search for the step's paths with the learned potential PET-MAD and D3(BJ), 2 runs (101 atoms): 2,710 to 3,159 s each on 16 vCPUs (AMD EPYC).", "r²SCAN+rVV10 search for saddles and their ends in the DFT code, with the learned potential PET-MAD choosing the steps, 2 runs (101 atoms): 10,074 to 44,238 s each on 32 vCPUs (Intel Xeon).", "rev-vdW-DF2 single point of a molecule in the DFT code, with a search for lower electronic states (5 atoms): 16 s on 8 vCPUs (AMD EPYC).", "optB88-vdW single point of a molecule in the DFT code, with a search for lower electronic states (5 atoms): 15 s on 8 vCPUs (AMD EPYC).", "RPBE single point of a molecule in the DFT code, with a search for lower electronic states (5 atoms): 9 s on 8 vCPUs (AMD EPYC).", "rev-vdW-DF2 single point, with a search for lower electronic states, 2 runs (96 to 101 atoms): 244 to 346 s each on 32 vCPUs (AMD EPYC, Intel Xeon).", "optB88-vdW single point, with a search for lower electronic states, 2 runs (96 to 101 atoms): 460 to 574 s each on 32 vCPUs (AMD EPYC, Intel Xeon).", "RPBE single point, with a search for lower electronic states, 2 runs (96 to 101 atoms): 462 to 1,350 s each on 32 vCPUs (AMD EPYC, Intel Xeon).", "rev-vdW-DF2 single points on 3 structures in the DFT code, with a search for lower electronic states (101 atoms): 824 s on 32 vCPUs (AMD EPYC).", "optB88-vdW single points on 3 structures in the DFT code, with a search for lower electronic states (101 atoms): 1,262 s on 32 vCPUs (AMD EPYC).", "RPBE single points on 3 structures in the DFT code, with a search for lower electronic states (101 atoms): 1,928 s on 32 vCPUs (Intel Xeon).", "r²SCAN+rVV10 force constants by finite differences in the DFT code, 3 runs (101 atoms): 2,989 to 5,567 s each on 32 vCPUs (AMD EPYC, Intel Xeon).", "r²SCAN+rVV10 force constants by finite differences in the DFT code (5 atoms): 143 s on 8 vCPUs (AMD EPYC)."]}